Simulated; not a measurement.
{"formula": "LaBiPuO2", "space_group": "I4mm", "property": "band gap", "method": {"name": "HSE06, without phonons or spin–orbit coupling", "program": "dft", "known_error": "In our tests HSE06 left no gap in two magnets that are measured to have one of about 1 eV or more."}, "notes": ["The calculation keeps the crystal's symmetry, so it could miss a gap that needs orbitals or charges to order, or atoms to pair.", "The remaining notes are on the crystal's structure and ground state.", "A partly filled 5f shell has several states in r²SCAN, and a calculation can end in one that is up to 0.1 eV per atom above the lowest, with another gap and another ranking of the magnetic orders. In our tests, r²SCAN's volumes for metals with moments on plutonium ran from 6% too small to 10% too large.", "The ground state's moments on plutonium are the spins alone, without the orbital moments that spin–orbit coupling brings. The real moments on plutonium, and their order, may be quite different, and in many such metals they vanish.", "DFT can miss strong correlation in the 5f bands of plutonium, so the real states at the Fermi level may be quite different.", "Without a U, r²SCAN can turn an insulating oxide or halide with moments into a metal.", "r²SCAN can give a metal moments that are too large, or that the real one lacks, and can choose the wrong order."], "values": {"band_gap_eV": 0.0}, "structure": {"cell": {"a": 4.01, "c": 13.913}, "sites": [["La", "2a", 0, 0, 0], ["Bi", "2a", 0, 0, 0.3332], ["Pu", "2a", 0, 0, 0.6753], ["O", "4b", 0, 0.5, 0.0914]], "relaxed_in": "r²SCAN", "starting_structure": "a calculated one from the Alexandria database"}, "ground_state": {"method": "r²SCAN", "program": "dft", "energy_above_hull_meV_per_atom": 7, "band_gap_eV": 0.0, "band_gap_with_spin_orbit_eV": 0.0, "magnetic_order": "antiferromagnetic"}, "run_times": {"this_property": ["HSE06 single point with band energies, with its SCF unconverged, 2 runs (10 atoms, 72 k-points, bands at 11 k-points, spin-polarised): 82 s to 3.0 min each on 16 vCPUs (Intel Xeon).", "PBEsol+U single point, 3 runs (10 atoms, 20 k-points, spin-polarised): 23 to 70 s each on 4 vCPUs (Intel Xeon), summing to 2.5 min.", "PBEsol+U search for the lowest filling of the orbitals (10 atoms, 20 k-points, spin-polarised, light settings): 53 s on 4 vCPUs (Intel Xeon).", "HSE06 single point with band energies (10 atoms, 72 k-points, bands at 11 k-points, spin-polarised): 13 min on 16 vCPUs (Intel Xeon).", "Together these used 4.8 vCPU-hours."]}}